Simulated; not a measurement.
{"formula": "MnFeTi(PO4)3", "space_group": "R3c", "property": "refractive index and optical absorption", "method": {"name": "r²SCAN+U by independent particles, moved to HSE06's gap, without excitons, local fields, phonons or spin–orbit coupling", "program": "dft", "known_error": "We have no test on magnets, and in our tests on 54 other crystals with direct gaps over 1.2 eV, it missed the refractive index measured below the gap by 3% on average."}, "notes": ["In a magnet one shift for all transitions is crude, and those within an ion's own shell, which colour many such crystals, are missing.", "The onsets share the error of HSE06's gap. In our tests on 44 magnetic insulators of 3d metals, HSE06 missed the measured gap, mostly an edge of absorption, by 0.7 eV on average, and was usually too wide.", "The remaining notes are on the crystal's structure and ground state.", "In our tests on oxides, the gap in r²SCAN with a U missed measured ones by 0.5 eV on average, and was about as often too wide as too narrow.", "r²SCAN+U can choose the wrong magnetic order, or give one to a crystal that really has none."], "values": {"refractive_index_at_long_wavelengths": 1.81, "electronic_permittivity": 3.27, "refractive_index_at_589_nm": 1.86, "refractive_index_at_589_nm_by_polarisation": {"across c": 1.85, "along c": 1.87}, "birefringence_at_long_wavelengths": 0.021, "birefringence_at_589_nm": 0.019, "abbe_number": 21, "onset_of_direct_absorption_at_1_per_μm_eV": 3.77, "onset_above_band_gap_eV": 0.1, "onset_of_direct_absorption_at_10_per_μm_eV": 4.28, "direct_absorption_at_589_nm_per_μm": 0, "efficiency_of_an_ideal_solar_cell_0.5_μm_thick_by_direct_absorption_percent": 0.4}, "structure": {"cell": {"a": 8.572, "c": 20.961}, "sites": [["Mn", "6a", 0, 0, -0.0001], ["Fe", "6a", 0, 0, 0.1431], ["Ti", "6a", 0, 0, 0.3526], ["P", "18b", -0.0013, 0.2929, 0.2468], ["O", "18b", 0.0213, 0.1834, 0.9196], ["O", "18b", 0.1413, 0.4674, 0.8539], ["O", "18b", 0.1454, 0.4766, 0.9737], ["O", "18b", 0.1658, 0.4809, 0.2429]], "relaxed_in": "r²SCAN+U (U = 1.7 eV on Mn, 2.5 eV on Fe and 1.4 eV on Ti)", "starting_structure": "a calculated one from the Materials Project"}, "ground_state": {"method": "r²SCAN+U", "program": "dft", "energy_above_hull_meV_per_atom": 0, "magnetic_order": "antiferromagnetic"}, "notes_on_the_results": {"notes": ["Every transition is moved up by 1.04 eV, which makes the least direct gap 3.67 eV, as in HSE06. That is also its band gap.", "The transition across r²SCAN+U's least direct gap, at Γ, is weak: its Kane energy 2|p|²/m is 0.01 eV, as a mean over polarisations (0.02 across c and 0.00 along c). That is summed over the 2 transitions within about 0.03 eV of the lowest. No transition at that point up to 3.0 eV higher has a mean Kane energy of 1 eV.", "The polarisations' onsets lie close together: their spread, from where one reaches 1 per μm to where all do, is 0.03 eV.", "Up to 11 eV, the mean ε₂, smoothed, has peaks of 2.9 at 5.0 eV and 1.6 at 8.7 eV."]}, "run_times": {"this_property": ["HSE06 single point with band energies (36 atoms, 16 k-points, bands at 2 k-points, spin-polarised): 2.0 min on 16 vCPUs (AMD EPYC).", "r²SCAN+U single point with independent-particle optics, 2 runs (36 atoms, 108 k-points, spin-polarised): 98 s (1 k-point for the optics, 84 empty bands) and 1.8 h (130 empty bands) on 16 vCPUs (AMD EPYC).", "Together these used 30 vCPU-hours."]}}